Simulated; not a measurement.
{"material": "amorphous Ba₀.₆Hf₀.₄O₁.₄ on GaN", "family": "amorphous insulators on GaN and silicon carbide", "design": {"channel": "GaN", "host": "Ba", "guest": "Hf", "share": 0.4, "nitrogen": 0}, "what": "one periodic stack of amorphous Ba₀.₆Hf₀.₄O₁.₄ and GaN(0001), with two interfaces", "formula": "Ba24Ga120Hf16H18N120O65", "method": "Quenched from the melt with the learned potential PET-MAD, and partly relaxed in r²SCAN with the channel's inner planes held. The barriers use this stack's line-up, HSE06 edges for the channel, and dielectric-dependent PBE0 edges for the vibrating glass. The channel is two mirrored halves, whose backs are capped with hydrogen and face each other across a gap.", "check_against_measurements": {"summary": "Barriers for holes were compared with 18 photoemission values from three groups, mostly of simple oxides on GaN. A change of insulator within one group's values was 0.63 eV off, against 1.03 eV for predicting no change, but among the metal oxides alone it was hardly better than predicting no change. Barriers for electrons failed the same check (1.6 eV off, no better than no change), and oxynitrides, the interface's own dipole and the other properties are unchecked.", "properties": {"barrier for holes": {"bar": "missed, with an error in a change of 0.63 eV, where 0.5 was allowed and predicting no change gives 1.03", "least_change_taken_as_resolved": "0.65 eV"}}, "failed": {"barrier for electrons": "an error in a change of 1.63 eV, against a bar of 0.50 and 1.60 for predicting no change"}}, "known_limit": "Against 12 measured cases on GaN and SiC, ten of this method's conduction edges were within about 0.8 eV, as often high as low. MgO's was about 3 eV too low, and that of an oxide of Al and Ti 1.5 eV too high. So a change in the barrier for electrons between insulators was no better than predicting none.", "caveats": ["By our own rule, a cell is partly crystallised if its cations' strongest Bragg peak is over half a perfect crystal's. Glassy ones have 0.15 to 0.4 of it, and some lie between.", "The hybrid's gaps of these glasses can miss those of real films by about 2 eV either way. Silica's is 9.9 eV against a measured 8.9 (Afanas'ev and Stesmans, 2000), and MgO's barriers on GaN are 2.3 eV for holes and 0.1 for electrons, against a measured 1.2 and 2.8 (Supardan and colleagues, 2019)."], "quench_ps": 13.8, "partly_crystallised": false, "strongest_bragg_peak_of_the_cations": 0.313, "barriers_ev": {"electrons": 1.587, "holes": 0.493}, "r2scan_gap_at_one_k_point_ev": 1.874, "largest_force_left_ev_angstrom": 0.12, "structure_from_learned_potential": {"lattice_angstrom": [[9.567, 5.524, 0.0], [-9.567, 5.524, 0.0], [0.0, 0.0, 49.397]], "sites_fractional": [["Ga", 0.9999, 0.5004, 0.5691], ["Ga", 0.1697, 0.8321, 0.5718], ["Ga", 0.9999, 0.0036, 0.57], ["Ga", 0.1744, 0.3363, 0.5715], ["Ga", 0.3286, 0.6652, 0.5677], ["Ga", 0.3445, 0.1672, 0.5723], ["Ga", 0.502, 0.5119, 0.5699], ["Ga", 0.6658, 0.8501, 0.5652], ["Ga", 0.514, 0.9988, 0.5645], ["Ga", 0.6683, 0.3407, 0.5595], ["Ga", 0.836, 0.67, 0.5701], ["Ga", 0.8187, 0.1489, 0.5656], ["N", 0.1632, 0.666, 0.5551], ["N", 0.3405, 0.9985, 0.5572], ["N", 0.1753, 0.1685, 0.5578], ["N", 0.3331, 0.5002, 0.5549], ["N", 0.4929, 0.8263, 0.5522], ["N", 0.5009, 0.3415, 0.5561], ["N", 0.6713, 0.6779, 0.5569], ["N", 0.8393, 1.0, 0.5522], ["N", 0.6681, 0.1747, 0.5527], ["N", 0.8359, 0.5059, 0.5543], ["N", 0.0041, 0.8366, 0.5571], ["N", 0.995, 0.3247, 0.5582], ["Ga", 0.1669, 0.6678, 0.5159], ["Ga", 0.3325, 0.9992, 0.5166], ["Ga", 0.1677, 0.1672, 0.5172], ["Ga", 0.3329, 0.4999, 0.5158], ["Ga", 0.4984, 0.8311, 0.5137], ["Ga", 0.4965, 0.3338, 0.5153], ["Ga", 0.6676, 0.6678, 0.5163], ["Ga", 0.8351, 0.9996, 0.5139], ["Ga", 0.667, 0.1665, 0.5131], ["Ga", 0.8366, 0.5036, 0.5145], ["Ga", 0.0012, 0.8343, 0.5169], ["Ga", 0.0008, 0.3327, 0.5167], ["N", 0.0, 0.5, 0.5025], ["N", 0.1667, 0.8333, 0.5025], ["N", 0.0, 0.0, 0.5025], ["N", 0.1667, 0.3333, 0.5025], ["N", 0.3333, 0.6667, 0.5025], ["N", 0.3333, 0.1667, 0.5025], ["N", 0.5, 0.5, 0.5025], ["N", 0.6667, 0.8333, 0.5025], ["N", 0.5, 0.0, 0.5025], ["N", 0.6667, 0.3333, 0.5025], ["N", 0.8333, 0.6667, 0.5025], ["N", 0.8333, 0.1667, 0.5025], ["Ga", 0.0, 0.5, 0.4628], ["Ga", 0.1667, 0.8333, 0.4628], ["Ga", 0.0, 0.0, 0.4628], ["Ga", 0.1667, 0.3333, 0.4628], ["Ga", 0.3333, 0.6667, 0.4628], ["Ga", 0.3333, 0.1667, 0.4628], ["Ga", 0.5, 0.5, 0.4628], ["Ga", 0.6667, 0.8333, 0.4628], ["Ga", 0.5, 0.0, 0.4628], ["Ga", 0.6667, 0.3333, 0.4628], ["Ga", 0.8333, 0.6667, 0.4628], ["Ga", 0.8333, 0.1667, 0.4628], ["N", 0.1667, 0.6667, 0.4499], ["N", 0.3333, 1.0, 0.4499], ["N", 0.1667, 0.1667, 0.4499], ["N", 0.3333, 0.5, 0.4499], ["N", 0.5, 0.8333, 0.4499], ["N", 0.5, 0.3333, 0.4499], ["N", 0.6667, 0.6667, 0.4499], ["N", 0.8333, 1.0, 0.4499], ["N", 0.6667, 0.1667, 0.4499], ["N", 0.8333, 0.5, 0.4499], ["N", 0.0, 0.8333, 0.4499], ["N", 1.0, 0.3333, 0.4499], ["Ga", 0.1667, 0.6667, 0.4103], ["Ga", 0.3333, 1.0, 0.4103], ["Ga", 0.1667, 0.1667, 0.4103], ["Ga", 0.3333, 0.5, 0.4103], ["Ga", 0.5, 0.8333, 0.4103], ["Ga", 0.5, 0.3333, 0.4103], ["Ga", 0.6667, 0.6667, 0.4103], ["Ga", 0.8333, 1.0, 0.4103], ["Ga", 0.6667, 0.1667, 0.4103], ["Ga", 0.8333, 0.5, 0.4103], ["Ga", 0.0, 0.8333, 0.4103], ["Ga", 1.0, 0.3333, 0.4103], ["N", 0.0, 0.5, 0.3973], ["N", 0.1667, 0.8333, 0.3973], ["N", 0.0, 0.0, 0.3973], ["N", 0.1667, 0.3333, 0.3973], ["N", 0.3333, 0.6667, 0.3973], ["N", 0.3333, 0.1667, 0.3973], ["N", 0.5, 0.5, 0.3973], ["N", 0.6667, 0.8333, 0.3973], ["N", 0.5, 0.0, 0.3973], ["N", 0.6667, 0.3333, 0.3973], ["N", 0.8333, 0.6667, 0.3973], ["N", 0.8333, 0.1667, 0.3973], ["Ga", 0.0, 0.5, 0.3577], ["Ga", 0.1667, 0.8333, 0.3577], ["Ga", 0.0, 0.0, 0.3577], ["Ga", 0.1667, 0.3333, 0.3577], ["Ga", 0.3333, 0.6667, 0.3577], ["Ga", 0.3333, 0.1667, 0.3577], ["Ga", 0.5, 0.5, 0.3577], ["Ga", 0.6667, 0.8333, 0.3577], ["Ga", 0.5, 0.0, 0.3577], ["Ga", 0.6667, 0.3333, 0.3577], ["Ga", 0.8333, 0.6667, 0.3577], ["Ga", 0.8333, 0.1667, 0.3577], ["N", 0.1667, 0.6667, 0.3447], ["N", 0.3333, 1.0, 0.3447], ["N", 0.1667, 0.1667, 0.3447], ["N", 0.3333, 0.5, 0.3447], ["N", 0.5, 0.8333, 0.3447], ["N", 0.5, 0.3333, 0.3447], ["N", 0.6667, 0.6667, 0.3447], ["N", 0.8333, 1.0, 0.3447], ["N", 0.6667, 0.1667, 0.3447], ["N", 0.8333, 0.5, 0.3447], ["N", 0.0, 0.8333, 0.3447], ["N", 1.0, 0.3333, 0.3447], ["H", 0.3333, 1.0, 0.3241], ["H", 0.1667, 0.1667, 0.3241], ["H", 0.3333, 0.5, 0.3241], ["H", 0.5, 0.8333, 0.3241], ["H", 0.6667, 0.6667, 0.3241], ["H", 0.6667, 0.1667, 0.3241], ["H", 0.8333, 0.5, 0.3241], ["H", 0.0, 0.8333, 0.3241], ["H", 1.0, 0.3333, 0.3241], ["Ga", 0.0056, 0.5099, 0.002], ["Ga", 0.165, 0.8371, 0.0016], ["Ga", 0.9782, 0.9798, 0.0002], ["Ga", 0.1582, 0.3357, 0.9972], ["Ga", 0.3355, 0.6672, 0.0086], ["Ga", 0.3303, 0.1652, 0.9977], ["Ga", 0.5079, 0.5019, 0.9988], ["Ga", 0.6663, 0.8343, 0.9973], ["Ga", 0.4962, 0.9959, 0.999], ["Ga", 0.6814, 0.3317, 0.9984], ["Ga", 0.8333, 0.6628, 0.0005], ["Ga", 0.8326, 0.1628, 1.0], ["N", 0.1719, 0.6737, 0.0147], ["N", 0.3333, 0.0028, 0.0129], ["N", 0.1575, 0.1625, 0.0094], ["N", 0.3338, 0.4964, 0.0118], ["N", 0.5016, 0.8345, 0.0135], ["N", 0.5043, 0.3306, 0.0104], ["N", 0.6687, 0.6689, 0.0127], ["N", 0.8244, 0.9967, 0.0143], ["N", 0.6633, 0.1598, 0.0124], ["N", 0.8348, 0.4994, 0.0141], ["N", 0.9969, 0.8272, 0.0146], ["N", 0.9979, 0.3371, 0.0133], ["Ga", 0.1654, 0.6676, 0.0543], ["Ga", 0.3341, 0.0011, 0.0523], ["Ga", 0.1652, 0.1657, 0.0509], ["Ga", 0.3334, 0.4966, 0.0529], ["Ga", 0.5037, 0.8366, 0.0532], ["Ga", 0.5011, 0.3324, 0.0512], ["Ga", 0.6674, 0.6678, 0.052], ["Ga", 0.8319, 0.9995, 0.0528], ["Ga", 0.6666, 0.1661, 0.052], ["Ga", 0.8326, 0.4997, 0.053], ["Ga", 0.999, 0.8325, 0.0533], ["Ga", 0.9996, 0.3332, 0.0524], ["N", 0.0, 0.5, 0.0655], ["N", 0.1667, 0.8333, 0.0655], ["N", 0.0, 0.0, 0.0655], ["N", 0.1667, 0.3333, 0.0655], ["N", 0.3333, 0.6667, 0.0655], ["N", 0.3333, 0.1667, 0.0655], ["N", 0.5, 0.5, 0.0655], ["N", 0.6667, 0.8333, 0.0655], ["N", 0.5, 0.0, 0.0655], ["N", 0.6667, 0.3333, 0.0655], ["N", 0.8333, 0.6667, 0.0655], ["N", 0.8333, 0.1667, 0.0655], ["Ga", 0.0, 0.5, 0.1052], ["Ga", 0.1667, 0.8333, 0.1052], ["Ga", 0.0, 0.0, 0.1052], ["Ga", 0.1667, 0.3333, 0.1052], ["Ga", 0.3333, 0.6667, 0.1052], ["Ga", 0.3333, 0.1667, 0.1052], ["Ga", 0.5, 0.5, 0.1052], ["Ga", 0.6667, 0.8333, 0.1052], ["Ga", 0.5, 0.0, 0.1052], ["Ga", 0.6667, 0.3333, 0.1052], ["Ga", 0.8333, 0.6667, 0.1052], ["Ga", 0.8333, 0.1667, 0.1052], ["N", 0.1667, 0.6667, 0.1181], ["N", 0.3333, 1.0, 0.1181], ["N", 0.1667, 0.1667, 0.1181], ["N", 0.3333, 0.5, 0.1181], ["N", 0.5, 0.8333, 0.1181], ["N", 0.5, 0.3333, 0.1181], ["N", 0.6667, 0.6667, 0.1181], ["N", 0.8333, 1.0, 0.1181], ["N", 0.6667, 0.1667, 0.1181], ["N", 0.8333, 0.5, 0.1181], ["N", 0.0, 0.8333, 0.1181], ["N", 1.0, 0.3333, 0.1181], ["Ga", 0.1667, 0.6667, 0.1577], ["Ga", 0.3333, 1.0, 0.1577], ["Ga", 0.1667, 0.1667, 0.1577], ["Ga", 0.3333, 0.5, 0.1577], ["Ga", 0.5, 0.8333, 0.1577], ["Ga", 0.5, 0.3333, 0.1577], ["Ga", 0.6667, 0.6667, 0.1577], ["Ga", 0.8333, 1.0, 0.1577], ["Ga", 0.6667, 0.1667, 0.1577], ["Ga", 0.8333, 0.5, 0.1577], ["Ga", 0.0, 0.8333, 0.1577], ["Ga", 1.0, 0.3333, 0.1577], ["N", 0.0, 0.5, 0.1707], ["N", 0.1667, 0.8333, 0.1707], ["N", 0.0, 0.0, 0.1707], ["N", 0.1667, 0.3333, 0.1707], ["N", 0.3333, 0.6667, 0.1707], ["N", 0.3333, 0.1667, 0.1707], ["N", 0.5, 0.5, 0.1707], ["N", 0.6667, 0.8333, 0.1707], ["N", 0.5, 0.0, 0.1707], ["N", 0.6667, 0.3333, 0.1707], ["N", 0.8333, 0.6667, 0.1707], ["N", 0.8333, 0.1667, 0.1707], ["Ga", 0.0, 0.5, 0.2103], ["Ga", 0.1667, 0.8333, 0.2103], ["Ga", 0.0, 0.0, 0.2103], ["Ga", 0.1667, 0.3333, 0.2103], ["Ga", 0.3333, 0.6667, 0.2103], ["Ga", 0.3333, 0.1667, 0.2103], ["Ga", 0.5, 0.5, 0.2103], ["Ga", 0.6667, 0.8333, 0.2103], ["Ga", 0.5, 0.0, 0.2103], ["Ga", 0.6667, 0.3333, 0.2103], ["Ga", 0.8333, 0.6667, 0.2103], ["Ga", 0.8333, 0.1667, 0.2103], ["N", 0.1667, 0.6667, 0.2233], ["N", 0.3333, 1.0, 0.2233], ["N", 0.1667, 0.1667, 0.2233], ["N", 0.3333, 0.5, 0.2233], ["N", 0.5, 0.8333, 0.2233], ["N", 0.5, 0.3333, 0.2233], ["N", 0.6667, 0.6667, 0.2233], ["N", 0.8333, 1.0, 0.2233], ["N", 0.6667, 0.1667, 0.2233], ["N", 0.8333, 0.5, 0.2233], ["N", 0.0, 0.8333, 0.2233], ["N", 1.0, 0.3333, 0.2233], ["H", 0.3333, 1.0, 0.2439], ["H", 0.1667, 0.1667, 0.2439], ["H", 0.3333, 0.5, 0.2439], ["H", 0.5, 0.8333, 0.2439], ["H", 0.6667, 0.6667, 0.2439], ["H", 0.6667, 0.1667, 0.2439], ["H", 0.8333, 0.5, 0.2439], ["H", 0.0, 0.8333, 0.2439], ["H", 1.0, 0.3333, 0.2439], ["O", 0.8752, 0.54, 0.7223], ["O", 0.0793, 0.1131, 0.8863], ["O", 0.9837, 0.5064, 0.6051], ["O", 0.7028, 0.5318, 0.8483], ["O", 0.0729, 0.3813, 0.7128], ["O", 0.0014, 0.6166, 0.8404], ["O", 0.4606, 0.9594, 0.9622], ["O", 0.9629, 0.5337, 0.6599], ["Hf", 0.146, 0.1988, 0.8144], ["Hf", 0.8314, 0.5703, 0.8155], ["O", 0.4603, 0.8738, 0.6976], ["Ba", 0.6299, 0.9984, 0.76], ["Hf", 0.8401, 0.1818, 0.8243], ["O", 0.9353, 0.5146, 0.9175], ["O", 0.3876, 0.1684, 0.6079], ["Ba", 0.9419, 0.2846, 0.6294], ["Hf", 0.7274, 0.7231, 0.944], ["O", 0.6831, 0.1927, 0.6454], ["Ba", 0.5709, 0.3544, 0.9344], ["O", 0.3863, 0.5589, 0.7142], ["O", 0.3279, 0.1489, 0.9596], ["Ba", 0.7616, 0.8035, 0.6334], ["O", 0.1656, 0.8958, 0.7275], ["O", 0.0729, 0.3167, 0.8362], ["Hf", 0.9955, 0.668, 0.6299], ["Ba", 0.1275, 0.6474, 0.7028], ["O", 0.6524, 0.466, 0.7904], ["Ba", 0.5291, 0.2118, 0.808], ["O", 0.9327, 0.042, 0.8294], ["Ba", 0.4662, 0.5373, 0.8592], ["Hf", 0.0513, 0.269, 0.8782], ["O", 0.8565, 0.917, 0.7521], ["Ba", 0.885, 0.7776, 0.7112], ["O", 0.2643, 0.5711, 0.6666], ["O", 0.6624, 0.9999, 0.5901], ["Ba", 0.0505, 0.1111, 0.9395], ["O", 0.147, 0.8484, 0.9647], ["Hf", 0.8599, 0.9266, 0.7924], ["Ba", 0.6083, 0.9977, 0.8886], ["O", 0.8907, 0.902, 0.9676], ["Ba", 0.2023, 0.6652, 0.8706], ["O", 0.3115, 0.2903, 0.7093], ["O", 0.645, 0.8312, 0.7963], ["Ba", 0.8344, 0.8253, 0.8648], ["O", 0.4002, 0.8833, 0.7893], ["Hf", 0.326, 0.981, 0.9413], ["Ba", 0.4864, 0.563, 0.7742], ["Ba", 0.8037, 0.3206, 0.6908], ["O", 0.145, 0.3692, 0.9608], ["O", 0.0392, 0.5528, 0.9654], ["Ba", 0.4807, 0.9589, 0.6328], ["O", 0.8284, 0.6438, 0.6075], ["O", 0.3487, 0.6386, 0.8261], ["O", 0.7439, 0.332, 0.9628], ["O", 0.8164, 0.3519, 0.8203], ["O", 0.5293, 0.5182, 0.962], ["O", 0.9261, 0.5673, 0.7786], ["Ba", 0.0782, 0.1823, 0.7449], ["O", 0.6383, 0.0618, 0.8201], ["O", 0.0936, 0.0436, 0.7878], ["O", 0.3075, 0.2119, 0.8338], ["O", 0.3476, 0.6871, 0.6039], ["Hf", 0.4679, 0.7087, 0.6849], ["Hf", 0.3623, 0.5498, 0.6284], ["O", 0.6379, 0.6805, 0.689], ["Ba", 0.1413, 0.8445, 0.7768], ["O", 0.2056, 0.377, 0.6082], ["O", 0.2276, 0.3479, 0.7864], ["O", 0.8811, 0.7705, 0.8096], ["Hf", 0.2127, 0.3827, 0.6878], ["Ba", 0.1563, 0.0763, 0.6369], ["Hf", 0.9364, 0.3596, 0.947], ["O", 0.6038, 0.6354, 0.9118], ["O", 0.9039, 0.7822, 0.9181], ["Ba", 0.1147, 0.5049, 0.8], ["Ba", 0.816, 0.4156, 0.8734], ["O", 0.8665, 0.1699, 0.9639], ["Hf", 0.5132, 0.4644, 0.701], ["O", 0.6477, 0.2471, 0.7506], ["O", 0.8881, 0.1427, 0.7858], ["Hf", 0.7482, 0.4548, 0.7539], ["Hf", 0.0052, 0.6961, 0.9373], ["O", 0.6172, 0.5139, 0.7373], ["O", 0.5165, 0.75, 0.6456], ["O", 0.9778, 0.8064, 0.655], ["Ba", 0.2548, 0.028, 0.8713], ["O", 0.6009, 0.8172, 0.8572], ["O", 0.6116, 0.7966, 0.9614], ["Hf", 0.4887, 0.8452, 0.8236], ["O", 0.9593, 0.0173, 0.6052], ["O", 0.2281, 0.4492, 0.8873], ["Ba", 0.3991, 0.092, 0.7134], ["O", 0.9604, 0.2763, 0.9132], ["O", 0.5788, 0.3398, 0.6875], ["Ba", 0.3631, 0.5806, 0.9377], ["O", 0.195, 0.8172, 0.915], ["O", 0.5132, 0.5372, 0.6069], ["O", 0.0815, 0.2285, 0.6649], ["O", 0.3967, 0.9064, 0.8535], ["O", 0.4359, 0.1023, 0.9095], ["O", 0.8242, 0.6288, 0.9629], ["Ba", 0.5922, 0.3705, 0.6346], ["O", 0.8371, 0.1872, 0.866], ["O", 0.4136, 0.4536, 0.6624], ["O", 0.1614, 0.8256, 0.6093]]}, "structure_after_r2scan": {"lattice_angstrom": [[9.567, 5.524, 0.0], [-9.567, 5.524, 0.0], [0.0, 0.0, 49.397]], "sites_fractional": [["Ga", 0.9994, 0.4999, 0.5686], ["Ga", 0.168, 0.8302, 0.5717], ["Ga", 0.9983, 0.0014, 0.5701], ["Ga", 0.1727, 0.3352, 0.5715], ["Ga", 0.3279, 0.6639, 0.5679], ["Ga", 0.3421, 0.1651, 0.572], ["Ga", 0.5007, 0.5104, 0.5702], ["Ga", 0.6648, 0.8494, 0.5656], ["Ga", 0.5124, 0.9975, 0.5647], ["Ga", 0.6676, 0.3394, 0.5598], ["Ga", 0.8347, 0.6691, 0.5701], ["Ga", 0.8185, 0.1478, 0.566], ["N", 0.1633, 0.6654, 0.555], ["N", 0.3391, 0.997, 0.557], ["N", 0.1734, 0.1672, 0.5577], ["N", 0.3323, 0.4991, 0.555], ["N", 0.4922, 0.8254, 0.5522], ["N", 0.4999, 0.3401, 0.5561], ["N", 0.67, 0.6768, 0.557], ["N", 0.8381, 0.999, 0.5522], ["N", 0.6675, 0.1732, 0.5529], ["N", 0.8347, 0.5052, 0.5542], ["N", 0.003, 0.8348, 0.5569], ["N", 0.9944, 0.3243, 0.558], ["Ga", 0.167, 0.6678, 0.516], ["Ga", 0.3324, 0.9988, 0.5167], ["Ga", 0.1674, 0.167, 0.5174], ["Ga", 0.3328, 0.4998, 0.516], ["Ga", 0.4983, 0.831, 0.5139], ["Ga", 0.4964, 0.3339, 0.5155], ["Ga", 0.6674, 0.668, 0.5165], ["Ga", 0.8349, 0.9995, 0.514], ["Ga", 0.667, 0.1664, 0.5134], ["Ga", 0.8363, 0.5035, 0.5147], ["Ga", 0.001, 0.8341, 0.517], ["Ga", 0.0005, 0.3323, 0.5168], ["N", 0.0, 0.5, 0.5025], ["N", 0.1667, 0.8333, 0.5025], ["N", 0.0, 0.0, 0.5025], ["N", 0.1667, 0.3333, 0.5025], ["N", 0.3333, 0.6667, 0.5025], ["N", 0.3333, 0.1667, 0.5025], ["N", 0.5, 0.5, 0.5025], ["N", 0.6667, 0.8333, 0.5025], ["N", 0.5, 0.0, 0.5025], ["N", 0.6667, 0.3333, 0.5025], ["N", 0.8333, 0.6667, 0.5025], ["N", 0.8333, 0.1667, 0.5025], ["Ga", 0.0, 0.5, 0.4628], ["Ga", 0.1667, 0.8333, 0.4628], ["Ga", 0.0, 0.0, 0.4628], ["Ga", 0.1667, 0.3333, 0.4628], ["Ga", 0.3333, 0.6667, 0.4628], ["Ga", 0.3333, 0.1667, 0.4628], ["Ga", 0.5, 0.5, 0.4628], ["Ga", 0.6667, 0.8333, 0.4628], ["Ga", 0.5, 0.0, 0.4628], ["Ga", 0.6667, 0.3333, 0.4628], ["Ga", 0.8333, 0.6667, 0.4628], ["Ga", 0.8333, 0.1667, 0.4628], ["N", 0.1667, 0.6667, 0.4499], ["N", 0.3333, 1.0, 0.4499], ["N", 0.1667, 0.1667, 0.4499], ["N", 0.3333, 0.5, 0.4499], ["N", 0.5, 0.8333, 0.4499], ["N", 0.5, 0.3333, 0.4499], ["N", 0.6667, 0.6667, 0.4499], ["N", 0.8333, 1.0, 0.4499], ["N", 0.6667, 0.1667, 0.4499], ["N", 0.8333, 0.5, 0.4499], ["N", 0.0, 0.8333, 0.4499], ["N", 1.0, 0.3333, 0.4499], ["Ga", 0.1667, 0.6667, 0.4103], ["Ga", 0.3333, 1.0, 0.4103], ["Ga", 0.1667, 0.1667, 0.4103], ["Ga", 0.3333, 0.5, 0.4103], ["Ga", 0.5, 0.8333, 0.4103], ["Ga", 0.5, 0.3333, 0.4103], ["Ga", 0.6667, 0.6667, 0.4103], ["Ga", 0.8333, 1.0, 0.4103], ["Ga", 0.6667, 0.1667, 0.4103], ["Ga", 0.8333, 0.5, 0.4103], ["Ga", 0.0, 0.8333, 0.4103], ["Ga", 1.0, 0.3333, 0.4103], ["N", 0.0, 0.5, 0.3973], ["N", 0.1667, 0.8333, 0.3973], ["N", 0.0, 0.0, 0.3973], ["N", 0.1667, 0.3333, 0.3973], ["N", 0.3333, 0.6667, 0.3973], ["N", 0.3333, 0.1667, 0.3973], ["N", 0.5, 0.5, 0.3973], ["N", 0.6667, 0.8333, 0.3973], ["N", 0.5, 0.0, 0.3973], ["N", 0.6667, 0.3333, 0.3973], ["N", 0.8333, 0.6667, 0.3973], ["N", 0.8333, 0.1667, 0.3973], ["Ga", 0.0, 0.5, 0.3577], ["Ga", 0.1667, 0.8333, 0.3577], ["Ga", 0.0, 0.0, 0.3577], ["Ga", 0.1667, 0.3333, 0.3577], ["Ga", 0.3333, 0.6667, 0.3577], ["Ga", 0.3333, 0.1667, 0.3577], ["Ga", 0.5, 0.5, 0.3577], ["Ga", 0.6667, 0.8333, 0.3577], ["Ga", 0.5, 0.0, 0.3577], ["Ga", 0.6667, 0.3333, 0.3577], ["Ga", 0.8333, 0.6667, 0.3577], ["Ga", 0.8333, 0.1667, 0.3577], ["N", 0.1667, 0.6667, 0.3447], ["N", 0.3333, 1.0, 0.3447], ["N", 0.1667, 0.1667, 0.3447], ["N", 0.3333, 0.5, 0.3447], ["N", 0.5, 0.8333, 0.3447], ["N", 0.5, 0.3333, 0.3447], ["N", 0.6667, 0.6667, 0.3447], ["N", 0.8333, 1.0, 0.3447], ["N", 0.6667, 0.1667, 0.3447], ["N", 0.8333, 0.5, 0.3447], ["N", 0.0, 0.8333, 0.3447], ["N", 1.0, 0.3333, 0.3447], ["H", 0.3333, 1.0, 0.3241], ["H", 0.1667, 0.1667, 0.3241], ["H", 0.3333, 0.5, 0.3241], ["H", 0.5, 0.8333, 0.3241], ["H", 0.6667, 0.6667, 0.3241], ["H", 0.6667, 0.1667, 0.3241], ["H", 0.8333, 0.5, 0.3241], ["H", 0.0, 0.8333, 0.3241], ["H", 1.0, 0.3333, 0.3241], ["Ga", 0.0053, 0.5089, 0.0017], ["Ga", 0.1645, 0.8371, 0.0009], ["Ga", 0.9802, 0.9819, 0.9994], ["Ga", 0.161, 0.339, 0.9969], ["Ga", 0.3353, 0.6674, 0.0078], ["Ga", 0.3316, 0.1643, 0.9971], ["Ga", 0.5086, 0.5029, 0.997], ["Ga", 0.6636, 0.833, 0.9993], ["Ga", 0.4963, 0.9951, 0.9991], ["Ga", 0.6802, 0.3307, 0.9982], ["Ga", 0.8335, 0.6618, 0.0005], ["Ga", 0.8338, 0.1633, 0.9997], ["N", 0.1712, 0.6736, 0.0143], ["N", 0.3331, 0.002, 0.0128], ["N", 0.1591, 0.1633, 0.0089], ["N", 0.3364, 0.4982, 0.0117], ["N", 0.5001, 0.8345, 0.0143], ["N", 0.5044, 0.3315, 0.0099], ["N", 0.6685, 0.6669, 0.0128], ["N", 0.8264, 0.997, 0.0141], ["N", 0.6642, 0.1595, 0.0124], ["N", 0.835, 0.4988, 0.014], ["N", 0.9969, 0.8284, 0.0142], ["N", 0.9995, 0.3377, 0.0133], ["Ga", 0.1655, 0.6677, 0.0538], ["Ga", 0.3339, 0.001, 0.0521], ["Ga", 0.1653, 0.1658, 0.0506], ["Ga", 0.3339, 0.4969, 0.0525], ["Ga", 0.5027, 0.8361, 0.0535], ["Ga", 0.5011, 0.3328, 0.0507], ["Ga", 0.6671, 0.6669, 0.052], ["Ga", 0.8324, 0.9998, 0.0527], ["Ga", 0.6666, 0.166, 0.0519], ["Ga", 0.8327, 0.4996, 0.0528], ["Ga", 0.999, 0.8327, 0.0529], ["Ga", 0.9998, 0.3334, 0.0523], ["N", 0.0, 0.5, 0.0655], ["N", 0.1667, 0.8333, 0.0655], ["N", 0.0, 0.0, 0.0655], ["N", 0.1667, 0.3333, 0.0655], ["N", 0.3333, 0.6667, 0.0655], ["N", 0.3333, 0.1667, 0.0655], ["N", 0.5, 0.5, 0.0655], ["N", 0.6667, 0.8333, 0.0655], ["N", 0.5, 0.0, 0.0655], ["N", 0.6667, 0.3333, 0.0655], ["N", 0.8333, 0.6667, 0.0655], ["N", 0.8333, 0.1667, 0.0655], ["Ga", 0.0, 0.5, 0.1052], ["Ga", 0.1667, 0.8333, 0.1052], ["Ga", 0.0, 0.0, 0.1052], ["Ga", 0.1667, 0.3333, 0.1052], ["Ga", 0.3333, 0.6667, 0.1052], ["Ga", 0.3333, 0.1667, 0.1052], ["Ga", 0.5, 0.5, 0.1052], ["Ga", 0.6667, 0.8333, 0.1052], ["Ga", 0.5, 0.0, 0.1052], ["Ga", 0.6667, 0.3333, 0.1052], ["Ga", 0.8333, 0.6667, 0.1052], ["Ga", 0.8333, 0.1667, 0.1052], ["N", 0.1667, 0.6667, 0.1181], ["N", 0.3333, 1.0, 0.1181], ["N", 0.1667, 0.1667, 0.1181], ["N", 0.3333, 0.5, 0.1181], ["N", 0.5, 0.8333, 0.1181], ["N", 0.5, 0.3333, 0.1181], ["N", 0.6667, 0.6667, 0.1181], ["N", 0.8333, 1.0, 0.1181], ["N", 0.6667, 0.1667, 0.1181], ["N", 0.8333, 0.5, 0.1181], ["N", 0.0, 0.8333, 0.1181], ["N", 1.0, 0.3333, 0.1181], ["Ga", 0.1667, 0.6667, 0.1577], ["Ga", 0.3333, 1.0, 0.1577], ["Ga", 0.1667, 0.1667, 0.1577], ["Ga", 0.3333, 0.5, 0.1577], ["Ga", 0.5, 0.8333, 0.1577], ["Ga", 0.5, 0.3333, 0.1577], ["Ga", 0.6667, 0.6667, 0.1577], ["Ga", 0.8333, 1.0, 0.1577], ["Ga", 0.6667, 0.1667, 0.1577], ["Ga", 0.8333, 0.5, 0.1577], ["Ga", 0.0, 0.8333, 0.1577], ["Ga", 1.0, 0.3333, 0.1577], ["N", 0.0, 0.5, 0.1707], ["N", 0.1667, 0.8333, 0.1707], ["N", 0.0, 0.0, 0.1707], ["N", 0.1667, 0.3333, 0.1707], ["N", 0.3333, 0.6667, 0.1707], ["N", 0.3333, 0.1667, 0.1707], ["N", 0.5, 0.5, 0.1707], ["N", 0.6667, 0.8333, 0.1707], ["N", 0.5, 0.0, 0.1707], ["N", 0.6667, 0.3333, 0.1707], ["N", 0.8333, 0.6667, 0.1707], ["N", 0.8333, 0.1667, 0.1707], ["Ga", 0.0, 0.5, 0.2103], ["Ga", 0.1667, 0.8333, 0.2103], ["Ga", 0.0, 0.0, 0.2103], ["Ga", 0.1667, 0.3333, 0.2103], ["Ga", 0.3333, 0.6667, 0.2103], ["Ga", 0.3333, 0.1667, 0.2103], ["Ga", 0.5, 0.5, 0.2103], ["Ga", 0.6667, 0.8333, 0.2103], ["Ga", 0.5, 0.0, 0.2103], ["Ga", 0.6667, 0.3333, 0.2103], ["Ga", 0.8333, 0.6667, 0.2103], ["Ga", 0.8333, 0.1667, 0.2103], ["N", 0.1667, 0.6667, 0.2233], ["N", 0.3333, 1.0, 0.2233], ["N", 0.1667, 0.1667, 0.2233], ["N", 0.3333, 0.5, 0.2233], ["N", 0.5, 0.8333, 0.2233], ["N", 0.5, 0.3333, 0.2233], ["N", 0.6667, 0.6667, 0.2233], ["N", 0.8333, 1.0, 0.2233], ["N", 0.6667, 0.1667, 0.2233], ["N", 0.8333, 0.5, 0.2233], ["N", 0.0, 0.8333, 0.2233], ["N", 1.0, 0.3333, 0.2233], ["H", 0.3333, 1.0, 0.2439], ["H", 0.1667, 0.1667, 0.2439], ["H", 0.3333, 0.5, 0.2439], ["H", 0.5, 0.8333, 0.2439], ["H", 0.6667, 0.6667, 0.2439], ["H", 0.6667, 0.1667, 0.2439], ["H", 0.8333, 0.5, 0.2439], ["H", 0.0, 0.8333, 0.2439], ["H", 1.0, 0.3333, 0.2439], ["O", 0.8598, 0.518, 0.7215], ["O", 0.0861, 0.1143, 0.8877], ["O", 0.9812, 0.5064, 0.6044], ["O", 0.6701, 0.4967, 0.8476], ["O", 0.0633, 0.367, 0.7142], ["O", 0.9674, 0.5875, 0.839], ["O", 0.4588, 0.9528, 0.9627], ["O", 0.9522, 0.5245, 0.659], ["Hf", 0.1167, 0.1555, 0.8129], ["Hf", 0.797, 0.5326, 0.8142], ["O", 0.4708, 0.8642, 0.7012], ["Ba", 0.6186, 0.9701, 0.7521], ["Hf", 0.8224, 0.149, 0.8259], ["O", 0.9094, 0.5009, 0.9181], ["O", 0.3838, 0.1632, 0.6075], ["Ba", 0.9412, 0.2903, 0.6303], ["Hf", 0.7415, 0.743, 0.9445], ["O", 0.6786, 0.1845, 0.6438], ["Ba", 0.5722, 0.3487, 0.9334], ["O", 0.3782, 0.5426, 0.7144], ["O", 0.3331, 0.1442, 0.9592], ["Ba", 0.7585, 0.8009, 0.6346], ["O", 0.1487, 0.872, 0.7288], ["O", 0.0593, 0.2842, 0.8348], ["Hf", 0.9906, 0.6646, 0.6297], ["Ba", 0.1105, 0.6316, 0.7031], ["O", 0.6211, 0.4201, 0.7886], ["Ba", 0.5026, 0.1616, 0.8088], ["O", 0.9026, 0.9998, 0.8289], ["Ba", 0.4118, 0.4839, 0.8453], ["Hf", 0.0492, 0.2599, 0.8776], ["O", 0.8245, 0.8963, 0.7499], ["Ba", 0.8684, 0.7543, 0.712], ["O", 0.2567, 0.5604, 0.6673], ["O", 0.6604, 0.9965, 0.5904], ["Ba", 0.0685, 0.1275, 0.9397], ["O", 0.1461, 0.8462, 0.964], ["Hf", 0.8296, 0.8941, 0.7909], ["Ba", 0.5756, 0.9578, 0.881], ["O", 0.9034, 0.9158, 0.9656], ["Ba", 0.1852, 0.6443, 0.8657], ["O", 0.2977, 0.2729, 0.7088], ["O", 0.6141, 0.8101, 0.7922], ["Ba", 0.7795, 0.7696, 0.8662], ["O", 0.4103, 0.9124, 0.7856], ["Hf", 0.3261, 0.972, 0.9409], ["Ba", 0.4559, 0.5309, 0.7701], ["Ba", 0.7867, 0.2979, 0.6916], ["O", 0.1543, 0.3783, 0.9609], ["O", 0.0366, 0.5508, 0.965], ["Ba", 0.4755, 0.9513, 0.6322], ["O", 0.8248, 0.642, 0.6074], ["O", 0.3096, 0.6159, 0.8123], ["O", 0.7388, 0.3287, 0.9629], ["O", 0.7935, 0.3151, 0.8198], ["O", 0.5302, 0.5176, 0.9599], ["O", 0.8999, 0.5348, 0.7778], ["Ba", 0.0571, 0.1466, 0.7438], ["O", 0.6214, 0.0233, 0.8286], ["O", 0.058, 0.9982, 0.7861], ["O", 0.2768, 0.1666, 0.8318], ["O", 0.3454, 0.6827, 0.6041], ["Hf", 0.4619, 0.6961, 0.6859], ["Hf", 0.3581, 0.5434, 0.6288], ["O", 0.6275, 0.661, 0.688], ["Ba", 0.1254, 0.8128, 0.7789], ["O", 0.2008, 0.3722, 0.6081], ["O", 0.2068, 0.3032, 0.7847], ["O", 0.8315, 0.7248, 0.8055], ["Hf", 0.2011, 0.3708, 0.6886], ["Ba", 0.1546, 0.0755, 0.6375], ["Hf", 0.9352, 0.3607, 0.9463], ["O", 0.6243, 0.6979, 0.9113], ["O", 0.9113, 0.7801, 0.9168], ["Ba", 0.0634, 0.4416, 0.7939], ["Ba", 0.801, 0.3903, 0.8728], ["O", 0.8722, 0.175, 0.9638], ["Hf", 0.4997, 0.4429, 0.6993], ["O", 0.6433, 0.225, 0.744], ["O", 0.8739, 0.1203, 0.7865], ["Hf", 0.7274, 0.4264, 0.7525], ["Hf", 0.0046, 0.6901, 0.9364], ["O", 0.6022, 0.4906, 0.7353], ["O", 0.5088, 0.7418, 0.6465], ["O", 0.9768, 0.8033, 0.6551], ["Ba", 0.2255, 0.9962, 0.8725], ["O", 0.5323, 0.7518, 0.8516], ["O", 0.6141, 0.7961, 0.9638], ["Hf", 0.4596, 0.8178, 0.8175], ["O", 0.9567, 0.0107, 0.6052], ["O", 0.2314, 0.4425, 0.8821], ["Ba", 0.3833, 0.0772, 0.7165], ["O", 0.9783, 0.2923, 0.9127], ["O", 0.5601, 0.3147, 0.6857], ["Ba", 0.3753, 0.5936, 0.9342], ["O", 0.1976, 0.797, 0.9151], ["O", 0.5095, 0.5335, 0.607], ["O", 0.0689, 0.219, 0.6653], ["O", 0.3535, 0.8759, 0.8465], ["O", 0.4285, 0.0864, 0.9081], ["O", 0.8278, 0.6366, 0.963], ["Ba", 0.5908, 0.3622, 0.634], ["O", 0.8331, 0.168, 0.8674], ["O", 0.4003, 0.4374, 0.6615], ["O", 0.1588, 0.8222, 0.609]]}, "definitions": "The barrier for holes is the channel's valence edge less the insulator's, and that for electrons is the insulator's conduction edge less the channel's. By our own rule, the glass's valence edge passes over one filled level for every 20 anions, which in oxides usually puts it 0.2 to 0.7 eV under the highest, and with nitrogen can put it further. Its conduction edge passes over up to as many empty levels that are spread over fewer than ten atoms.", "run_times": ["r²SCAN and HSE06 on the channel's crystal (4 atoms): 11 s on 16 vCPUs (Intel Xeon).", "melt, quench and vibrations of the glass with PET-MAD, 6 runs (96 atoms): 1,616 to 1,726 s each on 4 vCPUs (AMD EPYC).", "r²SCAN relaxation of the glass in the DFT code, 6 runs (96 atoms): 256 to 1,363 s each on 16 vCPUs (AMD EPYC, Intel Xeon).", "levels of the glass in the DFT code, once with HSE06 and twice with dielectric-dependent PBE0, 6 runs (96 atoms): 517 to 951 s each on 16 vCPUs (AMD EPYC).", "melt and quench of the insulator on the channel with PET-MAD, 10 runs (273 atoms): 573 to 1,420 s each on 16 vCPUs (AMD EPYC, Intel Xeon).", "r²SCAN relaxation of the stack in the DFT code, 10 runs (363 atoms): 571 to 1,676 s each on 16 vCPUs (AMD EPYC, Intel Xeon)."]}